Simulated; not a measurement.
{"formula": "Ca2Pd2Cu", "space_group": "Immm", "property": "optical response and colour of a metal", "method": {"name": "r²SCAN", "program": "dft", "known_error": "In our tests on 21 metals, its reflectance near 633 nm missed the measured one by 4 percentage points in the median, but by 19 to 28 in copper, TiN and AuAl₂, and in an earlier test by 38 in VN."}, "notes": ["The spectrum is that of independent particles, without local fields or spin–orbit coupling. The free electrons' damping isn't calculated, but taken as 0.1 eV. The transitions between bands are smeared by 0.1 eV, and their lifetimes, which would smooth peaks and dips, are left out.", "A reflectance is a flat surface's at normal incidence, and the colour is that of its mirror reflection in daylight. They and ε are means over polarisations. The film is free-standing and has that mean ε, and the sunlight is AM1.5G. The sphere is far smaller than the wavelength, and a value for a range is a mean over photon energy.", "r²SCAN puts the filled d bands of Cu too high, so any transitions from them begin too low, in a true metal by some tenths of an eV.", "The lowest plasmon is taken as the first energy at which ε₁ rises through zero with an ε₂ under 2, or under 5 if that zero is sharp. The strongest peak of energy loss can lie far higher."], "values": {"unscreened_plasma_energy_of_free_electrons_eV": 4.74, "least_unscreened_plasma_energy_over_polarisations_eV": 4.17, "polarisation_of_plasmon_and_onset": "along a", "lowest_plasmon_eV": 7.43, "interband_onset_eV": null, "reflectance_percent": {"450 nm": 46, "550 nm": 46, "633 nm": 50, "650 nm": 51}, "permittivity_at_633_nm": {"ε1": -3.0, "ε2": 11}, "interband_ε2": {"0.5 eV": 34, "0.75 eV": 35, "1 eV": 23, "1.25 eV": 13, "1.5 eV": 12, "2 eV": 10, "3 eV": 8.1, "5 eV": 5.5}, "plasmonic_quality_−ε1/ε2_at_633_nm": 0.28, "colour_CIELAB": {"L*": 74, "a*": 3, "b*": 1, "C*": 3}, "sunlight_absorbed_by_an_opaque_piece_percent": 44, "daylight_through_a_10_nm_film_percent": 40, "width_of_hyperbolic_range_eV": 0.0, "absorption_of_a_small_sphere_in_water_um2_per_um3": {"400 to 700 nm": 23, "700 to 1350 nm": 9.0}, "mean_interband_ε2_from_800_to_2500_nm": 23}, "structure": {"cell": {"a": 4.26, "b": 5.615, "c": 8.583}, "sites": [["Ca", "4i", 0, 0, 0.3017], ["Pd", "4g", 0, 0.2541, 0], ["Cu", "2b", 0, 0.5, 0.5]], "relaxed_in": "r²SCAN", "starting_structure": "a calculated one from the Alexandria database"}, "ground_state": {"method": "r²SCAN", "program": "dft", "energy_above_hull_meV_per_atom": 0, "magnetic_order": "none"}, "notes_on_the_results": {"notes": ["The free electrons' plasma energy is 4.74 eV (5.0 along a, 5.0 along b and 4.2 along c). The plasmon is given for light polarised along a, where the crystal conducts best. With the transitions between bands, the lowest plasmon lies at 7.43 eV, where that polarisation's ε₁ rises through zero and ε₂, with the free electrons' part, is 1.9. By axis, the lowest plasmons are: 7.43 eV along a, 7.78 eV along b and none under 8 eV (a zero at 1.32 eV is too damped) along c.", "Up to 8 eV, the mean ε₂ of the transitions between bands has a local peak of 36 at 0.7 eV. For light polarised along a, the ε₂ of the transitions between bands is already over 1 at 0.3 eV, the lowest energy that is looked at, so no onset is given. A clear window, in which it stays under 1 just above the plasmon, is looked for only where the plasmon lies under 5 eV.", "At 633 nm, by axis, ε is −8.8 + 11i along a, −2.3 + 14i along b and 2.0 + 8.1i along c. Depending on the polarisation, it reflects 65% along a, 52% along b and 35% along c, a contrast of 30 points.", "The absorption of a small sphere of it in water has no strong, clear peak between 0.5 and 5 eV, but rises to 95 μm² per μm³ by 5 eV. The sphere's plasmon needs ε₁ near −3.5 and a small ε₂.", "From 1.33 eV to 4.54 eV, ε₁ is negative for one polarisation and positive for another, and that is the widest of several such stretches. But to count as hyperbolic it has to be larger in size than ε₂ in both, and no such range is 0.05 eV wide. Within that stretch it comes nearest at 2.31 eV, where ε is −6.0 + 8.6i along a, −3.0 + 14i along b and 3.9 + 5.5i along c."]}, "run_times": {"this_property": ["r²SCAN single point with independent-particle optics (5 atoms, 576 k-points, 288-point k-mesh for the optics, 89 bands, k·p interpolation between the k-points): 52 s on 4 vCPUs (AMD EPYC)."]}}